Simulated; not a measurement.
{"series": "In in place of Co at the dislocations of Co", "what_changes": "the dislocation", "about": "These values are gathered from the members' own records, and the series may have further members that aren't given here. A pair of members is compared in the methods that have both. The methods disagree on it if two put it in opposite orders, each by more than any stated margin, and it's otherwise too close to tell if one is within that margin. Signs are counted likewise. A percentage is null where the mean size is within the margin. Agreement between methods doesn't show that they're right.", "quantities": [{"quantity": "the binding energy at the best place found, in eV (positive for attraction)", "methods_and_checks": ["Plane-wave PAW DFT, on periodic arrays of dislocations 1 to 4 nm apart. PBEsol relaxed the structures, or RPBE those of Fe, Co and Ni, and the other methods are single points. This kind of calculation narrowly missed its check against measurements. r²SCAN gave 9 of 13 bindings within a factor of 1.5 (median error 18%), while H in Al, N in Fe, O in Ta and Ag in Al were 36 to 70% too weak. Differences between like cases had 13 of 16 signs right, but a median error of 53%, where 50% was allowed. That covers only the hosts Al, Fe, Ni, Cu, Ag, Ta and W."], "members": [{"member": "basal ⟨a⟩ edge dislocation", "note": "Its record lists doubts.", "RPBE": 0.7, "r²SCAN": 0.5}, {"member": "prismatic ⟨a⟩ edge dislocation", "note": "Its record lists doubts."}]}]}